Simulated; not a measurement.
{"title": "Electromigration: the electrons' wind on Al as it jumps into a vacancy of Al2Ti", "method": "Plane-wave PAW DFT, at 570 eV with a Fermi–Dirac smearing of 0.1 eV and no spin–orbit coupling, in a cell of 120 sites at the cold lattice. r²SCAN relaxed this named jump's ends, from shaken starts, and its path, by a nudged elastic band of five images that also tried three routes to the side, and searched its start and top for lower electronic states. Other routes through the crystal weren't searched here. On a spline through that band, and with no further relaxation, 9 images (half of them by symmetry) gave self-consistent Hamiltonians on 4×4×4 k-points, which the program projected on s, p and d orbitals on 2×2×2. The highest energy is that of a parabola through the top three. The wind is from our own script, and not from that program. It sets each Hamiltonian into the infinite crystal, solves for the scattered waves at the Fermi level (broadened by 0.06 eV) to all orders, fills them as a current would with one relaxation time for all, and sums their work on the atom and its yielding neighbours. Between images it interpolates the Hamiltonians by a cubic, and takes more points of that wherever the force peaks. PBEsol, RPBE and LAK take the same path, scaled to each one's own volume of the crystal, and start from the same spin state. This is a jump in the bulk, whereas atoms in a thin line mostly move along its boundaries and faces. LAK's energies aren't given.", "our tests": "From cells of 64 sites to ones of 108 or 125, r²SCAN's K changed by 1 to 11% for the own atoms of Al, Cu and Mo, by 9 µΩ·cm (over half of a value near zero) for Rh's, and by 40% for Ni in NiAl. From about 100 sites to twice as many, it changed by 7% for that jump and by 4% for one of Al in CuAl2. Twice as many images changed it by 2% or less for Mn in Cu and Nb in Al3Nb, by 3 and 12 µΩ·cm (17% and nearly all, of values near zero) for Ir in IrAl and Rh in RhSi, and by 6 to 48% for Co in Cu, Rh, Ir, W and Co2Si, whose electronic state seems to switch on the way. A band of 11 images changed it by at most 5% in five crooked jumps, and twice the broadening raised Mo's by 11%. On unrelaxed jumps in PBEsol, a rough second route through the program's own linear response gave the force at the top within about 15% in Cu and Al and 35% in Mo. The single relaxation time is untested, and matters most where electrons and holes nearly cancel.", "lab check": "This method missed its lab check. Against 14 firmly measured effective charges times resistivities, nearly all in noble or simple metals, the main method had the wrong sign in 1 (sodium, whose cold cell distorted), and erred by a factor of 1.7 on average, with a wrong sign counted as tenfold. Against 14 less certain ones it had the wrong sign in 4, and the factor was 3.3. In transition metals its sign was wrong in 3 of 4. Most measurements include the direct force, and laboratories differ severalfold. We found none for Ru, Mo, Rh, Ir, W or a compound.", "host": {"formula": "Al2Ti", "structure": "space group Cmmm", "space group": "Cmmm (65)", "a, b and c in r²SCAN, Å": [3.916, 12.078, 3.99]}, "jump": {"sites": "from the Al site 4j to another", "length, Å": 2.71, "in units of a, b and c": [0.5, -0.15, 0.0], "its path, in r²SCAN": "With its copies this jump leads only along chains. By itself it then carries matter only that way, so K along the jump needn't be that of the drift."}, "result": {"about": "K is the current's work over the whole jump, divided by the jump's length, the charge e and the current density. It's negative where the atom is pushed along the electrons' flow, towards the anode, and K over the metal's resistivity is the wind's part of this jump's effective charge Z*. The field's direct force isn't in it. An element's measured Z* combines all the jumps that carry it through the crystal, and a solute's also has the flow of vacancies around it.", "the wind's coefficient K, in µΩ·cm, for a current along the jump": {"r²SCAN": 32, "PBEsol": 38, "RPBE": 34, "LAK": 29}, "K with the Fermi level 0.05 eV lower and higher, in r²SCAN": [33, 27], "direction": "As calculated, with the current along the jump, the wind pushes it against the electrons' flow in each method, and their range is 27% of their mean. K's real sign may be the opposite, since this method often had the wrong sign against the few, uncertain measurements in transition metals. This record's doubts may reach the sign too.", "K for other currents, over the jump's length in their direction, in r²SCAN": {"along a": 77, "along b": -18}, "the size of its mean force at 10 MA/cm², in r²SCAN, eV/µm": 0.032, "the highest energy over the start, with no current, eV": {"r²SCAN": 0.73, "PBEsol": 0.59, "RPBE": 0.59}, "rates": {"about": "The common logarithm of (kT/h) exp(−E/kT), per second, for this jump once the vacancy is there, with the highest energy as E. The prefactor is assumed, so it may be a power of ten or two off. In our tests, larger cells changed such barriers by up to 7%, or by up to about 2.5 powers of ten at 105 °C.", "105 °C": {"r²SCAN": 3.2, "PBEsol": 5.0, "RPBE": 5.0}, "400 °C": {"r²SCAN": 7.7, "PBEsol": 8.7, "RPBE": 8.7}}}, "along the path, in r²SCAN": {"the atom's progress along the jump at each image, Å": [0.06, 0.34, 0.66, 1.01, 1.35, 1.7, 2.05, 2.37, 2.65], "energy at each image, eV": [0.0, 0.13, 0.42, 0.66, 0.73, 0.66, 0.42, 0.13, 0.0], "K in each stretch between images, µΩ·cm": [30, 60, 47, -4, -4, 47, 60, 30], "its nearest atoms in r²SCAN, Å": {"at the start": ["1 Al at 2.70", "2 Ti at 2.78", "2 Ti at 2.83", "2 Ti at 2.84", "1 Al at 2.85", "1 Al at 2.89", "2 Al at 2.90"], "at the top": ["4 Ti at 2.64", "2 Al at 2.95", "2 Al at 3.07"]}, "the whole defect's resistivity, µΩ·cm per at.%": {"by our script, with Ziman's formula, along the jump": {"at the start": 28.5, "at the middle image": 23.1}, "at the start, as a mean over directions": {"by that formula": 38.0, "by the program's own solver, in r²SCAN": 29.0}}}, "doubts": ["Some of these results are doubtful; see the notes after them."], "series": ["The electrons' wind on the host atoms in conductors for wiring"], "structures, in r²SCAN": {"crystal": {"primitive vectors, Å": [[3.9157, 0.0, 0.0], [0.0, 0.0, 3.9897], [1.9578, -6.0389, 0.0]], "atoms, Å": ["Ti 1.9578 -4.1496 0", "Ti 3.9157 -1.8893 0", "Al 1.9578 0 0", "Al 0 0 1.9949", "Al 1.9578 -2.084 1.9949", "Al 3.9157 -3.9549 1.9949"], "supercell, in primitive vectors": [[-1, 0, 2], [-2, -2, -1], [2, -2, 1]]}, "the jump's two sites, Å": [[1.9578, -2.084, 1.9949], [3.9157, -3.9549, 1.9949]], "the atom and its nearest at the start, from its first site": ["Al 0.038 -0.04 0", "Al -1.945 -1.879 0", "Ti 1.959 0.174 1.999", "Ti 1.959 0.174 -2", "Ti -1.954 0.187 -1.996", "Ti -1.955 0.187 1.995", "Ti -0.027 -2.049 -2.008", "Ti -0.029 -2.05 2.008", "Al 1.958 2.067 0", "Al -1.94 2.073 0", "Al 0.005 2.075 1.988", "Al 0.005 2.075 -1.988", "Al 3.878 -0.04 0", "Al 0.025 -3.924 0", "Al -3.913 0 0", "Al -0.003 -0.003 3.992", "Al -0.003 -0.003 -3.992", "Al 0.005 4.166 0", "Al 1.959 -3.907 -1.973", "Al 1.958 -3.906 1.973"], "the atom and its nearest at the top, from its first site": ["Al 0.979 -0.935 0", "Ti 1.998 0.211 2.144", "Ti -0.04 -2.081 -2.144", "Ti -0.041 -2.082 2.144", "Ti 1.998 0.211 -2.145", "Al 3.798 -0.052 0", "Al -1.84 -1.819 0", "Al 0.054 -3.868 0", "Al 1.903 1.997 0", "Ti -1.936 0.168 2.018", "Ti 3.893 -2.039 2.019", "Ti -1.936 0.168 -2.019", "Ti 3.894 -2.039 -2.018", "Al 1.95 -3.915 -2.004", "Al 0.008 2.045 2.004", "Al 1.949 -3.916 2.004", "Al 0.008 2.045 -2.004", "Al 3.864 -3.92 0", "Al -1.906 2.049 0"]}, "notes_on_the_results": {"doubts": ["Our script's resistivity of the defect at rest is 31% above that of the program's own solver, so its models or its single relaxation time may not suit this case."]}, "run_times": ["r²SCAN relaxation of the perfect crystal (6 atoms): 32 s on 8 vCPUs (AMD EPYC).", "r²SCAN relaxations and nudged elastic band in the DFT code (119 atoms): 5,171 s on 16 vCPUs (Intel Xeon 6975P-C).", "r²SCAN single points along a jump, with their models in local orbitals, in the DFT code (119 atoms): 2,410 s on 32 vCPUs (Intel Xeon).", "PBEsol stresses of the perfect crystal, for its volume, in the DFT code (6 atoms): 42 s on 8 vCPUs (AMD EPYC).", "PBEsol single points along a jump, with their models in local orbitals, in the DFT code (119 atoms): 1,015 s on 32 vCPUs (AMD EPYC).", "RPBE stresses of the perfect crystal, for its volume, in the DFT code (6 atoms): 44 s on 8 vCPUs (AMD EPYC).", "RPBE single points along a jump, with their models in local orbitals, in the DFT code (119 atoms): 1,017 s on 32 vCPUs (Intel Xeon).", "LAK stresses of the perfect crystal, for its volume, in the DFT code (6 atoms): 41 s on 8 vCPUs (AMD EPYC).", "LAK single points along a jump, with their models in local orbitals, in the DFT code (119 atoms): 1,823 s on 32 vCPUs (Intel Xeon).", "r²SCAN residual resistivity in the DFT code (119 atoms): 798 s on 16 vCPUs (Intel Xeon)."]}